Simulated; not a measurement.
{"formula": "BaCaSnSb2", "space_group": "Cmc2_1", "property": "spin–orbit splittings at the band edges", "method": {"name": "r²SCAN with spin–orbit coupling", "program": "dft", "known_error": "In our tests on 11 semiconductors with no atom heavier than tellurium, r²SCAN's split-off energies were typically 5% under the measured ones (in Carrier and Wei, arXiv:cond-mat/0403409), while its gaps are usually too narrow, and its spin splittings have had only one test against measurement (Sakano et al., arXiv:1205.3005)."}, "notes": ["The bands, and so the gap, were made self-consistent with spin–orbit coupling, with no atom moved.", "Coordinates of k are in the reciprocal axes of the conventional cell.", "The remaining notes are on the crystal's structure and ground state.", "The ground state's two gaps alone don't show whether spin–orbit coupling has inverted the bands.", "With spin–orbit coupling a gap in r²SCAN+rVV10 is usually too narrow, unless the bands are inverted, so it needn't be nearer the real one than the gap without."], "caution": "Some of these results are doubtful; see the notes after them.", "values": {"r²SCAN_gap_without_the_coupling_eV": 0.27, "r²SCAN_gap_with_the_coupling_eV": 0.11, "valence_top_at": "near k = (0.06, 0.01, 0)", "conduction_bottom_at": "near k = (0.06, 0.01, 0)", "valence_spin_splitting_meV": 76, "conduction_spin_splitting_meV": 140}, "structure": {"cell": {"a": 4.923, "b": 20.054, "c": 7.078}, "sites": [["Ba", "4a", 0, 0.2084, 0], ["Ca", "4a", 0, 0.4261, 0.107], ["Sn", "4a", 0, 0.0443, 0.2737], ["Sb", "4a", 0, 0.1671, 0.5112], ["Sb", "4a", 0, 0.4176, 0.5556]], "relaxed_in": "r²SCAN+rVV10", "starting_structure": "a calculated one from the Open Quantum Materials Database"}, "ground_state": {"method": "r²SCAN+rVV10", "program": "dft", "energy_above_hull_meV_per_atom": 62, "magnetic_order": "none"}, "notes_on_the_results": {"notes": ["In so narrow a gap the coupling may have inverted the bands, which this calculation doesn't check.", "Without the coupling, neither edge is a threefold level that lies clear of the other bands, so no split-off energy is given.", "Spins at the valence edge: the band's two branches lie 76 meV apart. The edge lies 0.073 Å⁻¹ from Γ, where time reversal makes them meet, and 84 meV higher than the band there. That is more than the splitting, so the edge has been moved by something else, and no linear coefficient describes it. Close to Γ the band's branches part by 2αk, with α of 0.72 eV Å along [0 1 0], 0.29 along [1 0 0], and next to nothing at right angles to both, which doesn't count as the edge's.", "Spins at the conduction edge: the band's two branches lie 140 meV apart. The edge lies 0.073 Å⁻¹ from Γ, where time reversal makes them meet, and 111 meV lower than the band there. The mean of the two branches is lower at the edge too, and without the coupling the edge already lies 0.06 Å⁻¹ from Γ. So it has been moved by something besides the splitting, and no linear coefficient describes it. Close to Γ the band's branches part by 2αk, with α of 0.89 eV Å along [1 0 0], 0.49 along [0 1 0], and next to nothing at right angles to both, which doesn't count as the edge's.", "The remaining notes are on the crystal's structure and ground state.", "In r²SCAN+rVV10, a gap as narrow as this crystal's is often half the real one, or less."]}, "run_times": {"this_property": ["r²SCAN single point, 2 runs (10 atoms): 15 s (36 k-points) and 31 s (144 k-points) on 4 vCPUs (AMD EPYC).", "r²SCAN single point with band energies (10 atoms, 80 k-points, bands at 102 k-points): 21 s on 16 vCPUs (AMD EPYC).", "r²SCAN single point with band energies, 3 runs (10 atoms, 80 k-points): from 25 s (bands at 20 k-points) to 31 s (bands at 29 k-points) on 4 vCPUs (AMD EPYC), summing to 84 s.", "r²SCAN+SOC single point with band energies (10 atoms, 48 k-points, with a search for the band edges over many further k-points): 50 s on 16 vCPUs (AMD EPYC).", "Together these used 28 vCPU-minutes."]}}